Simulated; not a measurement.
{"formula": "Ba2Cd(HPO4)2(H2PO4)2", "space_group": "P2_1/c", "property": "relaxed structure and formation energy", "method": {"name": "r²SCAN", "program": "dft", "known_error": "On oxides and halides in our tests, it missed measured formation enthalpies by 0.07 eV per atom and volumes by 1% on average. Its competing phases and elements may have used any of our builds. Put on one zero, their energies agreed within 0.13 meV per atom in nine of ten, but about one magnetic run in fifty ended in another state."}, "notes": ["The hull is built from a list of measured and predicted phases of these elements, in the same method. Most of those were relaxed by a learned potential and then loosely by DFT, which in a few left the potential's cell as it was.", "The formation energy leaves out zero-point energy, which matters with so much hydrogen.", "A label such as H1 counts that element's sites, in the structure's order.", "The formation energy is relative to bcc Ba, hcp Cd, H₂ molecules, black P (measured enthalpies usually start from red P or else from white P, which lies higher) and O₂ molecules.", "Our list of phases has no other structure of this formula, so none was compared.", "The gap in r²SCAN is typically 20 to 30% too narrow, by our tests."], "structure": {"cell": {"a": 5.448, "b": 10.17, "c": 12.327, "beta": 100.22}, "sites": [["Ba", "4e", 0.1375, 0.154, 0.3227], ["Cd", "2a", 0, 0, 0], ["H", "4e", 0.2965, 0.5355, 0.066], ["H", "4e", 0.3807, 0.6748, 0.7563], ["H", "4e", 0.4321, 0.1814, 0.0608], ["P", "4e", 0.2372, 0.6971, 0.9472], ["P", "4e", 0.4148, 0.0093, 0.8013], ["O", "4e", 0.0737, 0.7247, 0.5106], ["O", "4e", 0.1614, 0.6967, 0.8233], ["O", "4e", 0.1758, 0.011, 0.8483], ["O", "4e", 0.2405, 0.5482, 0.9835], ["O", "4e", 0.3617, 0.0563, 0.1245], ["O", "4e", 0.3764, 0.5583, 0.1887], ["O", "4e", 0.4784, 0.1596, 0.785], ["O", "4e", 0.4798, 0.239, 0.5196]], "relaxed_in": "r²SCAN", "before_relaxation": {"source": "a measured one from the Crystallography Open Database", "space_group": "P2_1/c", "cell": {"a": 5.434, "b": 10.14, "c": 12.298, "beta": 100.43}, "sites": [["Ba", "4e", 0.1391, 0.154, 0.3234], ["Cd", "2a", 0, 0, 0], ["H", "4e", 0.28, 0.524, 0.043], ["H", "4e", 0.4, 0.669, 0.739], ["H", "4e", 0.43, 0.195, 0.045], ["P", "4e", 0.2346, 0.6967, 0.947], ["P", "4e", 0.4147, 0.0108, 0.802], ["O", "4e", 0.0709, 0.7244, 0.5099], ["O", "4e", 0.1583, 0.697, 0.8233], ["O", "4e", 0.1772, 0.0137, 0.8496], ["O", "4e", 0.238, 0.5484, 0.9833], ["O", "4e", 0.3626, 0.0549, 0.1244], ["O", "4e", 0.3735, 0.5568, 0.1899], ["O", "4e", 0.4785, 0.1608, 0.7851], ["O", "4e", 0.4834, 0.2384, 0.5193]]}}, "values": {"formation_energy_eV_per_atom": -2.177, "energy_above_hull_meV_per_atom": 0, "cohesive_energy_eV_per_atom": 4.87, "band_gap_eV": 5.42, "gap_is_direct": true, "least_direct_gap_eV": 5.42, "density_g_per_cm3": 3.82, "volume_Å3_per_atom": 11.59, "magnetic_order": "none", "dimensions_of_bonding": 3, "is_polar": false, "nearest_neighbours_Å": {"H–O": 1.01, "P–O": 1.51, "Cd–O": 2.25, "Ba–O": 2.67}, "neighbours": {"Ba": "9 O at 2.67 to 3.08 Å [1 more O at 3.42 Å]", "Cd": "6 O (2 at 2.25, 2 at 2.32 and 2 at 2.34 Å) [CdO₆ octahedron, angles 84 to 96°]", "H1, H2 and H3": "1 O at 1.01 to 1.02 Å, facing 1 O at 1.52 to 1.58 Å (O–H···O 164 to 179°)", "P1 and P2": "4 O at 1.51 to 1.59 Å", "O1, O3 and O5": "1 P at 1.51 to 1.54 Å, 1 Cd at 2.25 to 2.34 Å (P–O–Cd 127 to 147°) and 1 Ba at 2.81 to 3.08 Å", "O2": "1 P at 1.51 Å and 1 Ba at 2.67 Å", "O4, O7 and O8": "1 H at 1.01 to 1.02 Å, 1 P at 1.58 to 1.59 Å and 1 Ba at 2.75 to 2.92 Å", "O6": "1 H at 1.52 Å (bonded to another atom), 1 P at 1.53 Å and 2 Ba at 2.85 and 2.94 Å"}, "lowest_mixture_of_other_formulas": [{"formula": "Ba(H2PO4)2", "space_group": "Pccn", "share_of_atoms": 0.345, "formation_energy_eV_per_atom": -2.09, "structure_is_from": "the Materials Project"}, {"formula": "BaCdP2O7", "space_group": "P-1", "share_of_atoms": 0.253, "formation_energy_eV_per_atom": -2.591, "structure_is_from": "the Materials Project"}, {"formula": "Cd(H2PO4)2·2H2O", "space_group": "P2_1/c", "share_of_atoms": 0.241, "formation_energy_eV_per_atom": -1.56, "structure_is_from": "the Materials Project"}, {"formula": "BaHPO4", "space_group": "Pnma", "share_of_atoms": 0.161, "formation_energy_eV_per_atom": -2.607, "structure_is_from": "the Materials Project"}], "energy_above_that_mixture_meV_per_atom": -5}, "measured": ["Measured at an unlisted temperature: a = 5.434 Å, b = 10.140 Å, c = 12.298 Å and β = 100.43° (Journal of Solid State Chemistry 161, 97, 2001; COD 1525668). The relaxed volume is 0.9% larger. In the measured cell, the relaxed fractional coordinates put every atom but H within 0.04 Å of its measured place, and every H within 0.31 Å. A measured place of H is often rough, above all where it was found with X-rays, which hardly see H and put it too near the atom that it is bonded to.", "Measured: volume 11.49 Å³/atom (diffraction)."], "notes_on_the_results": {"notes": ["DFT reaches this structure both by itself and after a learned potential has taken the relaxation's first steps. No distortion of lower symmetry was looked for, except any that an order of spins or orbitals brings, so the crystal may be unstable against one.", "Through its 9 O, Ba shares edges with 1 Cd and 2 P, and corners with 2 Ba, 1 Cd and 5 P. Through its 6 O, Cd shares edges with 2 Ba, and corners with 2 Ba and 6 P. Through its 4 O, P1 shares corners with 4 Ba and 1 Cd. Through its 4 O, P2 shares edges with 2 Ba, and corners with 1 Ba and 2 Cd.", "The relaxed crystal is itself among the listed phases, one from the Materials Project, and the Materials Project or the COD lists a sample in its space group.", "No moments survive from a start with parallel spins.", "The band gap is direct, at Γ."]}, "run_times": {"relaxation_and_ground_state": ["The learned potential PET-MAD, first guess at the structure, which DFT may not use (58 atoms): 19 s on 4 vCPUs (AMD EPYC).", "r²SCAN single point, 3 runs (58 atoms): from 17 s (16 k-points, spin-polarised) to 25 s (72 k-points) on 16 vCPUs (AMD EPYC), summing to 60 s.", "r²SCAN relaxation, 2 runs (58 atoms): 14 s (16 k-points, 6 steps) and 26 s (12 k-points, 9 steps) on 16 vCPUs (AMD EPYC).", "r²SCAN single point with band energies, 2 runs (58 atoms, 16 k-points): 11 s (bands at 5 k-points) and 32 s (bands at 68 k-points) on 16 vCPUs (AMD EPYC).", "Together these used 39 vCPU-minutes."]}}